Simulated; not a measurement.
{"formula": "HfNbB4", "space_group": "P6/mmm", "property": "electric field gradients and quadrupole couplings", "method": {"name": "r²SCAN", "program": "dft", "known_error": "In our tests on 74 crystals, 83 quadrupole couplings of various elements lay typically 10% from the measured ones, and within 25% four times in five, though small ones can be far off."}, "notes": ["The gradients are for atoms at rest. Vzz is the tensor's principal value of largest size. A coupling is the size of eQVzz/h, for the isotope's tabulated quadrupole moment Q (Stone, IAEA, INDC(NDS)-0833, 2021).", "Spin–orbit coupling is left out, which can move the gradients at and beside Hf. In our tests it moved some heavy elements' by next to nothing, and Bi's in Bi₂Se₃ by over half."], "caution": "Some of these results are doubtful; see the notes after them.", "structure": {"cell": {"a": 3.12, "c": 6.788}, "sites": [["Hf", "1a", 0, 0, 0], ["Nb", "1b", 0, 0, 0.5], ["B", "4h", "1/3", "2/3", 0.2543]], "relaxed_in": "r²SCAN", "starting_structure": "a calculated one from the Alexandria database"}, "values": {"sites": {"Hf": {"Vzz_1e21_V_per_m2": 12.0, "asymmetry": 0.0, "isotope": "177Hf", "quadrupole_coupling_size_MHz": 982, "highest_NQR_line_MHz": 210}, "Nb": {"Vzz_1e21_V_per_m2": 2.55, "asymmetry": 0.0, "isotope": "93Nb", "quadrupole_coupling_size_MHz": 19.7, "highest_NQR_line_MHz": 3.29}, "B": {"Vzz_1e21_V_per_m2": 0.04, "asymmetry": 0.0, "Vzz_axis": "along c", "isotope": "11B", "quadrupole_coupling_size_MHz": 0.043, "highest_NQR_line_MHz": 0.022}}}, "ground_state": {"method": "r²SCAN", "program": "dft", "energy_above_hull_meV_per_atom": 0, "magnetic_order": "none"}, "notes_on_the_results": {"notes": ["By Löwdin's projections, B's p orbital along the axis of Vzz holds 0.91 electrons, and the two across it 0.84 each on average. These counts move charge from anions to cations, so they compare only between sites with like neighbours, and to about 0.03 electron. In our tests an imbalance of under 0.2 electron followed the gradient poorly.", "At Hf and Nb, a coarser mesh of k-points may change the gradient by up to a quarter, or by 0.04 × 10²¹ V/m² where it is small."]}, "run_times": {"this_property": ["r²SCAN single point with electric field gradients, 2 runs (6 atoms): 11 s (4,000 k-points) and 20 s (8,112 k-points) on 4 vCPUs (AMD EPYC).", "r²SCAN single point (6 atoms, 2,048 k-points): 10 s on 4 vCPUs (AMD EPYC).", "Together these used 2.7 vCPU-minutes."]}}